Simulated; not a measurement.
{"material": "amorphous Sb₄₉Ge₁₉Te₃₂", "nominal_atomic_percent": {"Ge": 19.0, "Sb": 49.0, "Te": 32.0}, "how_its_cells_were_made": "A learned potential (a NEP) cooled 6 melts of about 100 atoms (starting temperature 1200 K) at 0.7 to 2.1 K/ps, under 0.3 GPa, and another, PET-MAD, annealed them. VASP, in r²SCAN+rVV10 without spin, then relaxed each glass's atoms and volume at 0 K. The melts were cooled under a load, which was chosen to bring six trial glasses near their measured densities. So fast a quench leaves more disorder than a real glass has, and the composition may really crystallise or unmix.", "cells": 6, "density": {"method": "The volume that VASP's r²SCAN+rVV10 gave after the learned potential's quench.", "known_error": "It was about 4% under the measured density in 32 chalcogenide glasses and films.", "g_per_cm3": 5.94}, "thermal_conductivity": {"method": "Calculated by the harmonic theory of Allen and Feldman, in r²SCAN+rVV10 without spin, by our plane-wave PAW DFT code. That relaxed each cell's atoms again at its volume, to 0.003 eV/Å, and found its force constants by perturbation theory, at 300 eV and Γ. They were interpolated to 4×4×4 wavevectors. The long-ranged forces of the Born charges are left out in every cell, where the filled and empty levels at that k-point, which may be a defect's, lie within 0.5 eV, and the levels there are smeared by 0.05 eV. A mode's diffusivity sums its couplings to the others by the heat flux, and we gave that sum's delta function a Gaussian's standard deviation of 0.29 to 0.31 meV, which is four spacings of the lower half of the modes. The modes have Bose–Einstein statistics, and the structure is frozen at every temperature. Anharmonicity, the long free paths of sound waves, any electrons' heat and a film's interfaces are left out.", "known_error": "It usually reads low, and it failed its check on changes. For about 35 chalcogenide glasses and films at room temperature, it gave a median of about 0.75 of the measured value, and 0.6 to 1.15 for eight in ten. Most bulk selenides read about 0.7, as did Ge₂Sb₂Te₅, the best-measured film, while one laboratory's films and two Te-rich glasses mostly read high. It followed the changes among bulk Ge–Ga–Se glasses, but among like tellurides it did worse than assuming none. Other temperatures are unchecked, and many such glasses soften or crystallise below 600 K.", "numerical_tests": "In tests on about ten chalcogenide cells, another k-point moved the value at 300 K by up to 4%, and the recommended 500 eV by about 1% at most. Leaving out the Born charges' forces lowered it by 2 to 6%. VASP's force constants, with our own sum, gave 7% more in one cell. Twice the atoms moved GeSe₂'s by −1 ± 3%.", "at_300_k_w_per_m_k": 0.165, "its_standard_error_over_the_cells": 0.009, "by_cell_at_300_k_w_per_m_k": {"1": 0.207, "2": 0.155, "3": 0.145, "4": 0.164, "5": 0.16, "6": 0.159}, "thermal_diffusivity_at_300_k_mm2_per_s": 0.131, "by_temperature_w_per_m_k": {"100 K": 0.154, "150 K": 0.161, "200 K": 0.163, "250 K": 0.164, "300 K": 0.165, "400 K": 0.165, "500 K": 0.166, "600 K": 0.166}}, "minimum_thermal_conductivity": {"method": "Cahill and Pohl's formula, for comparison, with the speeds of sound from Voigt's averages of VASP's r²SCAN+rVV10 elastic constants. For those a learned potential proposed how the ions follow a strain.", "known_error": "It reads high. For about 35 chalcogenides, the value at 300 K was a median 1.3 times the measured one, and 1.1 to 2.1 for eight in ten. Such cells' Young's moduli average about 14% under the measured ones, so the speeds are probably a little low.", "longitudinal_and_transverse_speeds_km_per_s": [2.56, 1.45], "at_300_k_w_per_m_k": 0.3, "at_high_temperature_w_per_m_k": 0.3}, "thermodynamics": {"method": "Our harmonic sums over the same r²SCAN+rVV10 modes of our DFT code, at constant volume.", "known_error": "They weren't checked against measurements. They leave out anharmonicity, expansion, the glass transition and the configurational entropy.", "heat_capacity_j_per_g_k": {"100 K": 0.176, "150 K": 0.197, "200 K": 0.206, "250 K": 0.21, "300 K": 0.212, "400 K": 0.215, "500 K": 0.216, "600 K": 0.217}, "vibrational_entropy_at_300_k_j_per_k_and_mole_of_atoms": 47.2, "zero_point_energy_mev_per_atom": 19.5}, "vibrations": {"method": "Our sums over the same harmonic r²SCAN+rVV10 modes and Allen–Feldman diffusivities of our DFT code, with the cells pooled. A participation ratio is 1 where all atoms share a mode's energy equally.", "known_error": "They weren't checked against measurements. In four cells of various glasses, VASP's wavenumbers agreed within about 5 cm⁻¹ (root mean square). So small a cell describes the lowest band poorly, and overstates a localised mode's participation ratio.", "columns": ["per cent of the modes", "their mean diffusivity in mm²/s", "per cent of the conductivity at 300 K", "their mean participation ratio at Γ"], "by_wavenumber_per_cm": {"0 to 20": [2.4, 0.558, 10.6, 0.38], "20 to 40": [10.6, 0.305, 25.5, 0.48], "40 to 60": [15.8, 0.217, 26.9, 0.5], "60 to 80": [15.3, 0.155, 18.6, 0.46], "80 to 100": [8.6, 0.098, 6.5, 0.32], "100 to 120": [6.3, 0.059, 2.9, 0.21], "120 to 140": [9.4, 0.051, 3.6, 0.24], "140 to 160": [12.7, 0.04, 3.9, 0.23], "160 to 180": [7.4, 0.019, 1.1, 0.13], "180 to 200": [3.5, 0.006, 0.1, 0.05], "200 to 220": [4.7, 0.006, 0.2, 0.05], "220 to 240": [1.6, 0.002, 0.0, 0.04], "240 to 260": [1.1, 0.002, 0.0, 0.03], "260 to 280": [0.6, 0.001, 0.0, 0.03], "280 to 300": [0.1, 0.0, 0.0, 0.04]}}, "notes_on_the_results": {"remarks": ["1 of the 6 melts showed Bragg peaks at first, and ended amorphous only when cooled again, faster."]}, "run_times": ["r²SCAN+rVV10 relaxation, perturbation theory and Allen–Feldman sums in our DFT code, 6 runs (98 to 102 atoms): 863 to 3,166 s each on 16 vCPUs (AMD EPYC)."]}